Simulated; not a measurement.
{"material": "amorphous Tm₀.₇Sc₀.₃O₁.₅ on GaN", "family": "amorphous insulators on GaN and silicon carbide", "design": {"channel": "GaN", "host": "Tm", "guest": "Sc", "share": 0.3, "nitrogen": 0}, "what": "one periodic stack of amorphous Tm₀.₇Sc₀.₃O₁.₅ and GaN(0001), with two interfaces", "formula": "Ga120Sc12Tm28H18N120O69", "method": "Quenched from the melt with the learned potential PET-MAD, and partly relaxed in r²SCAN (our DFT code) with the channel's inner planes held. The barriers use this stack's line-up, HSE06 edges for the channel, and dielectric-dependent PBE0 edges for the vibrating glass. The channel is two mirrored halves, whose backs are capped with hydrogen and face each other across a gap.", "check_against_measurements": {"summary": "Barriers for holes were compared with 18 photoemission values from three groups, mostly of simple oxides on GaN. A change of insulator within one group's values was 0.63 eV off, against 1.03 eV for predicting no change, but among the metal oxides alone it was hardly better than predicting no change. Barriers for electrons failed the same check (1.6 eV off, no better than no change), and oxynitrides, the interface's own dipole and the other properties are unchecked.", "properties": {"barrier for holes": {"bar": "missed, with an error in a change of 0.63 eV, where 0.5 was allowed and predicting no change gives 1.03", "least_change_taken_as_resolved": "0.65 eV"}}, "failed": {"barrier for electrons": "an error in a change of 1.63 eV, against a bar of 0.50 and 1.60 for predicting no change"}}, "known_limit": "Against 12 measured cases on GaN and SiC, ten of this method's conduction edges were within about 0.8 eV, as often high as low. MgO's was about 3 eV too low, and that of an oxide of Al and Ti 1.5 eV too high. So a change in the barrier for electrons between insulators was no better than predicting none. Where our DFT code holds a lanthanide's 4f shell in the core, it uses pslibrary's PAW files with an added f projector. That projector was set by agreement with VASP, so a repeat in VASP isn't wholly independent.", "caveats": ["The learned potential treated Tm as Lu. DFT has Tm with its 4f shell in the core, so the edges leave out any 4f levels.", "By our own rule, a cell is partly crystallised if its cations' strongest Bragg peak is over half a perfect crystal's. Glassy ones have 0.15 to 0.4 of it, and some lie between.", "The hybrid's gaps of these glasses can miss those of real films by about 2 eV either way. Silica's is 9.9 eV against a measured 8.9 (Afanas'ev and Stesmans, 2000), and MgO's barriers on GaN are 2.3 eV for holes and 0.1 for electrons, against a measured 1.2 and 2.8 (Supardan and colleagues, 2019)."], "quench_ps": 13.8, "partly_crystallised": false, "strongest_bragg_peak_of_the_cations": 0.369, "barriers_ev": {"electrons": 1.556, "holes": 1.145}, "r2scan_gap_at_one_k_point_ev": 2.301, "largest_force_left_ev_angstrom": 0.045, "structure_from_learned_potential": {"lattice_angstrom": [[9.567, 5.524, 0.0], [-9.567, 5.524, 0.0], [0.0, 0.0, 44.718]], "sites_fractional": [["Ga", 0.9989, 0.4989, 0.6198], ["Ga", 0.1634, 0.833, 0.6294], ["Ga", 0.9978, 0.9954, 0.6272], ["Ga", 0.1636, 0.326, 0.6302], ["Ga", 0.33, 0.6636, 0.6287], ["Ga", 0.3337, 0.1642, 0.6253], ["Ga", 0.4953, 0.4947, 0.6269], ["Ga", 0.6612, 0.828, 0.6282], ["Ga", 0.4974, 0.9956, 0.6245], ["Ga", 0.6661, 0.3333, 0.6254], ["Ga", 0.8334, 0.669, 0.6239], ["Ga", 0.8246, 0.1595, 0.6289], ["N", 0.1646, 0.6679, 0.6134], ["N", 0.3288, 0.9943, 0.6124], ["N", 0.1643, 0.1632, 0.613], ["N", 0.3269, 0.4929, 0.6138], ["N", 0.4959, 0.8276, 0.6122], ["N", 0.5001, 0.3327, 0.6119], ["N", 0.6613, 0.6626, 0.6127], ["N", 0.8293, 0.9966, 0.6137], ["N", 0.6658, 0.1661, 0.6123], ["N", 0.8336, 0.5006, 0.6111], ["N", 0.002, 0.8334, 0.6118], ["N", 0.9963, 0.3282, 0.6151], ["Ga", 0.1688, 0.6694, 0.569], ["Ga", 0.3323, 0.999, 0.5691], ["Ga", 0.1662, 0.1663, 0.5695], ["Ga", 0.3323, 0.4989, 0.57], ["Ga", 0.4998, 0.8321, 0.5692], ["Ga", 0.4999, 0.3337, 0.5687], ["Ga", 0.6651, 0.6664, 0.5691], ["Ga", 0.8325, 0.999, 0.5699], ["Ga", 0.667, 0.1666, 0.569], ["Ga", 0.8322, 0.5001, 0.5676], ["Ga", 0.0016, 0.8343, 0.5689], ["Ga", 0.9999, 0.3305, 0.5693], ["N", 0.0, 0.5, 0.555], ["N", 0.1667, 0.8333, 0.555], ["N", 0.0, 0.0, 0.555], ["N", 0.1667, 0.3333, 0.555], ["N", 0.3333, 0.6667, 0.555], ["N", 0.3333, 0.1667, 0.555], ["N", 0.5, 0.5, 0.555], ["N", 0.6667, 0.8333, 0.555], ["N", 0.5, 0.0, 0.555], ["N", 0.6667, 0.3333, 0.555], ["N", 0.8333, 0.6667, 0.555], ["N", 0.8333, 0.1667, 0.555], ["Ga", 0.0, 0.5, 0.5113], ["Ga", 0.1667, 0.8333, 0.5113], ["Ga", 0.0, 0.0, 0.5113], ["Ga", 0.1667, 0.3333, 0.5113], ["Ga", 0.3333, 0.6667, 0.5113], ["Ga", 0.3333, 0.1667, 0.5113], ["Ga", 0.5, 0.5, 0.5113], ["Ga", 0.6667, 0.8333, 0.5113], ["Ga", 0.5, 0.0, 0.5113], ["Ga", 0.6667, 0.3333, 0.5113], ["Ga", 0.8333, 0.6667, 0.5113], ["Ga", 0.8333, 0.1667, 0.5113], ["N", 0.1667, 0.6667, 0.497], ["N", 0.3333, 1.0, 0.497], ["N", 0.1667, 0.1667, 0.497], ["N", 0.3333, 0.5, 0.497], ["N", 0.5, 0.8333, 0.497], ["N", 0.5, 0.3333, 0.497], ["N", 0.6667, 0.6667, 0.497], ["N", 0.8333, 1.0, 0.497], ["N", 0.6667, 0.1667, 0.497], ["N", 0.8333, 0.5, 0.497], ["N", 0.0, 0.8333, 0.497], ["N", 1.0, 0.3333, 0.497], ["Ga", 0.1667, 0.6667, 0.4532], ["Ga", 0.3333, 1.0, 0.4532], ["Ga", 0.1667, 0.1667, 0.4532], ["Ga", 0.3333, 0.5, 0.4532], ["Ga", 0.5, 0.8333, 0.4532], ["Ga", 0.5, 0.3333, 0.4532], ["Ga", 0.6667, 0.6667, 0.4532], ["Ga", 0.8333, 1.0, 0.4532], ["Ga", 0.6667, 0.1667, 0.4532], ["Ga", 0.8333, 0.5, 0.4532], ["Ga", 0.0, 0.8333, 0.4532], ["Ga", 1.0, 0.3333, 0.4532], ["N", 0.0, 0.5, 0.4389], ["N", 0.1667, 0.8333, 0.4389], ["N", 0.0, 0.0, 0.4389], ["N", 0.1667, 0.3333, 0.4389], ["N", 0.3333, 0.6667, 0.4389], ["N", 0.3333, 0.1667, 0.4389], ["N", 0.5, 0.5, 0.4389], ["N", 0.6667, 0.8333, 0.4389], ["N", 0.5, 0.0, 0.4389], ["N", 0.6667, 0.3333, 0.4389], ["N", 0.8333, 0.6667, 0.4389], ["N", 0.8333, 0.1667, 0.4389], ["Ga", 0.0, 0.5, 0.3951], ["Ga", 0.1667, 0.8333, 0.3951], ["Ga", 0.0, 0.0, 0.3951], ["Ga", 0.1667, 0.3333, 0.3951], ["Ga", 0.3333, 0.6667, 0.3951], ["Ga", 0.3333, 0.1667, 0.3951], ["Ga", 0.5, 0.5, 0.3951], ["Ga", 0.6667, 0.8333, 0.3951], ["Ga", 0.5, 0.0, 0.3951], ["Ga", 0.6667, 0.3333, 0.3951], ["Ga", 0.8333, 0.6667, 0.3951], ["Ga", 0.8333, 0.1667, 0.3951], ["N", 0.1667, 0.6667, 0.3808], ["N", 0.3333, 1.0, 0.3808], ["N", 0.1667, 0.1667, 0.3808], ["N", 0.3333, 0.5, 0.3808], ["N", 0.5, 0.8333, 0.3808], ["N", 0.5, 0.3333, 0.3808], ["N", 0.6667, 0.6667, 0.3808], ["N", 0.8333, 1.0, 0.3808], ["N", 0.6667, 0.1667, 0.3808], ["N", 0.8333, 0.5, 0.3808], ["N", 0.0, 0.8333, 0.3808], ["N", 1.0, 0.3333, 0.3808], ["H", 0.3333, 1.0, 0.358], ["H", 0.1667, 0.1667, 0.358], ["H", 0.3333, 0.5, 0.358], ["H", 0.5, 0.8333, 0.358], ["H", 0.6667, 0.6667, 0.358], ["H", 0.6667, 0.1667, 0.358], ["H", 0.8333, 0.5, 0.358], ["H", 0.0, 0.8333, 0.358], ["H", 1.0, 0.3333, 0.358], ["Ga", 0.0012, 0.5016, 0.9995], ["Ga", 0.1706, 0.838, 0.0013], ["Ga", 0.9992, 0.0, 0.003], ["Ga", 0.168, 0.3391, 0.0021], ["Ga", 0.3322, 0.667, 0.9993], ["Ga", 0.336, 0.172, 0.0017], ["Ga", 0.5014, 0.502, 0.9988], ["Ga", 0.6669, 0.8352, 0.0005], ["Ga", 0.5051, 0.003, 0.0011], ["Ga", 0.6701, 0.3349, 0.9987], ["Ga", 0.8354, 0.6683, 0.0006], ["Ga", 0.8345, 0.1696, 0.998], ["N", 0.1671, 0.6683, 0.0141], ["N", 0.3373, 0.0046, 0.0147], ["N", 0.1672, 0.1697, 0.0149], ["N", 0.3366, 0.5031, 0.0147], ["N", 0.4991, 0.8327, 0.0141], ["N", 0.5039, 0.337, 0.0139], ["N", 0.6687, 0.6689, 0.0142], ["N", 0.8325, 0.0029, 0.0145], ["N", 0.6697, 0.17, 0.0144], ["N", 0.836, 0.5023, 0.0141], ["N", 0.002, 0.8342, 0.0152], ["N", 0.9991, 0.3353, 0.0143], ["Ga", 0.1667, 0.6663, 0.0579], ["Ga", 0.3341, 0.0006, 0.0584], ["Ga", 0.1671, 0.1673, 0.0587], ["Ga", 0.3346, 0.5009, 0.0581], ["Ga", 0.4997, 0.8329, 0.058], ["Ga", 0.5014, 0.3345, 0.0577], ["Ga", 0.6668, 0.6668, 0.0579], ["Ga", 0.8326, 0.0008, 0.0581], ["Ga", 0.6676, 0.1677, 0.0578], ["Ga", 0.8337, 0.5, 0.0578], ["Ga", 0.0001, 0.8328, 0.0586], ["Ga", 0.999, 0.3332, 0.058], ["N", 0.0, 0.5, 0.0724], ["N", 0.1667, 0.8333, 0.0724], ["N", 0.0, 0.0, 0.0724], ["N", 0.1667, 0.3333, 0.0724], ["N", 0.3333, 0.6667, 0.0724], ["N", 0.3333, 0.1667, 0.0724], ["N", 0.5, 0.5, 0.0724], ["N", 0.6667, 0.8333, 0.0724], ["N", 0.5, 0.0, 0.0724], ["N", 0.6667, 0.3333, 0.0724], ["N", 0.8333, 0.6667, 0.0724], ["N", 0.8333, 0.1667, 0.0724], ["Ga", 0.0, 0.5, 0.1162], ["Ga", 0.1667, 0.8333, 0.1162], ["Ga", 0.0, 0.0, 0.1162], ["Ga", 0.1667, 0.3333, 0.1162], ["Ga", 0.3333, 0.6667, 0.1162], ["Ga", 0.3333, 0.1667, 0.1162], ["Ga", 0.5, 0.5, 0.1162], ["Ga", 0.6667, 0.8333, 0.1162], ["Ga", 0.5, 0.0, 0.1162], ["Ga", 0.6667, 0.3333, 0.1162], ["Ga", 0.8333, 0.6667, 0.1162], ["Ga", 0.8333, 0.1667, 0.1162], ["N", 0.1667, 0.6667, 0.1305], ["N", 0.3333, 1.0, 0.1305], ["N", 0.1667, 0.1667, 0.1305], ["N", 0.3333, 0.5, 0.1305], ["N", 0.5, 0.8333, 0.1305], ["N", 0.5, 0.3333, 0.1305], ["N", 0.6667, 0.6667, 0.1305], ["N", 0.8333, 1.0, 0.1305], ["N", 0.6667, 0.1667, 0.1305], ["N", 0.8333, 0.5, 0.1305], ["N", 0.0, 0.8333, 0.1305], ["N", 1.0, 0.3333, 0.1305], ["Ga", 0.1667, 0.6667, 0.1742], ["Ga", 0.3333, 1.0, 0.1742], ["Ga", 0.1667, 0.1667, 0.1742], ["Ga", 0.3333, 0.5, 0.1742], ["Ga", 0.5, 0.8333, 0.1742], ["Ga", 0.5, 0.3333, 0.1742], ["Ga", 0.6667, 0.6667, 0.1742], ["Ga", 0.8333, 1.0, 0.1742], ["Ga", 0.6667, 0.1667, 0.1742], ["Ga", 0.8333, 0.5, 0.1742], ["Ga", 0.0, 0.8333, 0.1742], ["Ga", 1.0, 0.3333, 0.1742], ["N", 0.0, 0.5, 0.1886], ["N", 0.1667, 0.8333, 0.1886], ["N", 0.0, 0.0, 0.1886], ["N", 0.1667, 0.3333, 0.1886], ["N", 0.3333, 0.6667, 0.1886], ["N", 0.3333, 0.1667, 0.1886], ["N", 0.5, 0.5, 0.1886], ["N", 0.6667, 0.8333, 0.1886], ["N", 0.5, 0.0, 0.1886], ["N", 0.6667, 0.3333, 0.1886], ["N", 0.8333, 0.6667, 0.1886], ["N", 0.8333, 0.1667, 0.1886], ["Ga", 0.0, 0.5, 0.2323], ["Ga", 0.1667, 0.8333, 0.2323], ["Ga", 0.0, 0.0, 0.2323], ["Ga", 0.1667, 0.3333, 0.2323], ["Ga", 0.3333, 0.6667, 0.2323], ["Ga", 0.3333, 0.1667, 0.2323], ["Ga", 0.5, 0.5, 0.2323], ["Ga", 0.6667, 0.8333, 0.2323], ["Ga", 0.5, 0.0, 0.2323], ["Ga", 0.6667, 0.3333, 0.2323], ["Ga", 0.8333, 0.6667, 0.2323], ["Ga", 0.8333, 0.1667, 0.2323], ["N", 0.1667, 0.6667, 0.2466], ["N", 0.3333, 1.0, 0.2466], ["N", 0.1667, 0.1667, 0.2466], ["N", 0.3333, 0.5, 0.2466], ["N", 0.5, 0.8333, 0.2466], ["N", 0.5, 0.3333, 0.2466], ["N", 0.6667, 0.6667, 0.2466], ["N", 0.8333, 1.0, 0.2466], ["N", 0.6667, 0.1667, 0.2466], ["N", 0.8333, 0.5, 0.2466], ["N", 0.0, 0.8333, 0.2466], ["N", 1.0, 0.3333, 0.2466], ["H", 0.3333, 1.0, 0.2694], ["H", 0.1667, 0.1667, 0.2694], ["H", 0.3333, 0.5, 0.2694], ["H", 0.5, 0.8333, 0.2694], ["H", 0.6667, 0.6667, 0.2694], ["H", 0.6667, 0.1667, 0.2694], ["H", 0.8333, 0.5, 0.2694], ["H", 0.0, 0.8333, 0.2694], ["H", 1.0, 0.3333, 0.2694], ["Tm", 0.6695, 0.5261, 0.7576], ["O", 0.9716, 0.9783, 0.851], ["O", 0.3643, 0.9713, 0.7753], ["Tm", 0.9644, 0.1126, 0.6961], ["O", 0.8312, 0.1621, 0.8388], ["O", 0.4766, 0.487, 0.8412], ["O", 0.6241, 0.3607, 0.7257], ["O", 0.3181, 0.5049, 0.903], ["O", 0.7026, 0.3716, 0.6651], ["O", 0.5121, 0.3539, 0.7865], ["Tm", 0.9758, 0.6523, 0.867], ["Tm", 0.6775, 0.8267, 0.7522], ["O", 0.1995, 0.1012, 0.7934], ["O", 0.162, 0.8521, 0.8492], ["Tm", 0.1704, 0.5032, 0.8645], ["O", 0.4904, 0.481, 0.6693], ["Sc", 0.1419, 0.9896, 0.8775], ["Sc", 0.6182, 0.9577, 0.693], ["O", 0.8041, 0.1423, 0.6709], ["O", 0.5435, 0.0817, 0.7193], ["O", 0.3577, 0.1714, 0.6659], ["O", 0.3096, 0.6452, 0.6681], ["Sc", 0.8405, 0.8569, 0.8138], ["O", 0.508, 0.8369, 0.9037], ["Tm", 0.4548, 0.6365, 0.6949], ["Tm", 0.8716, 0.1787, 0.7603], ["O", 0.3374, 0.1743, 0.8492], ["O", 0.6767, 0.3322, 0.8432], ["O", 0.9853, 0.8267, 0.9019], ["Tm", 0.2999, 0.0043, 0.8188], ["O", 0.3454, 0.6824, 0.8444], ["O", 0.4966, 0.8087, 0.725], ["Tm", 0.3499, 0.3478, 0.8806], ["O", 0.4789, 0.0111, 0.8431], ["O", 0.6704, 0.8317, 0.837], ["Tm", 0.1988, 0.447, 0.7559], ["O", 0.6882, 0.167, 0.7829], ["O", 0.0201, 0.3513, 0.9011], ["Tm", 0.963, 0.5269, 0.7515], ["O", 0.8403, 0.6824, 0.6643], ["Sc", 0.1669, 0.4849, 0.9339], ["O", 0.3196, 0.1659, 0.9596], ["Tm", 0.9713, 0.164, 0.8723], ["O", 0.1732, 0.3191, 0.8488], ["Tm", 0.6621, 0.494, 0.8239], ["Tm", 0.8509, 0.3463, 0.8172], ["Sc", 0.5416, 0.195, 0.8732], ["O", 0.9982, 0.9988, 0.9614], ["O", 0.88, 0.6224, 0.7225], ["Tm", 0.0272, 0.6893, 0.934], ["O", 0.0049, 0.5089, 0.8427], ["O", 0.8987, 0.34, 0.7263], ["Sc", 0.8416, 0.8466, 0.9383], ["O", 0.1864, 0.8531, 0.9598], ["O", 0.8236, 0.9844, 0.785], ["Tm", 0.6904, 0.5299, 0.691], ["O", 0.6319, 0.8139, 0.6689], ["O", 0.6916, 0.3534, 0.9582], ["O", 0.6916, 0.6857, 0.7889], ["O", 0.8136, 0.4973, 0.7864], ["O", 0.1622, 0.337, 0.9604], ["Tm", 0.489, 0.667, 0.9311], ["Sc", 0.1395, 0.0768, 0.7513], ["Tm", 0.5133, 0.1821, 0.7583], ["O", 0.6787, 0.6819, 0.911], ["Tm", 0.8368, 0.335, 0.9272], ["O", 0.9841, 0.9736, 0.6679], ["O", 0.8225, 0.686, 0.8439], ["O", 0.319, 0.6446, 0.9583], ["O", 0.1901, 0.6389, 0.7511], ["O", 0.5012, 0.001, 0.6652], ["Sc", 0.3526, 0.0179, 0.9422], ["O", 0.5076, 0.006, 0.9597], ["Sc", 0.1522, 0.169, 0.9439], ["O", 0.3314, 0.4933, 0.7918], ["Sc", 0.4721, 0.6543, 0.8182], ["O", 0.1603, 0.1626, 0.8998], ["O", 0.8492, 0.6824, 0.9587], ["Tm", 0.7774, 0.814, 0.8753], ["O", 0.1608, 0.8478, 0.6718], ["Tm", 0.7228, 0.2591, 0.6994], ["O", 0.1448, 0.2804, 0.6709], ["O", 0.5179, 0.8136, 0.786], ["Sc", 0.3741, 0.8102, 0.7586], ["Tm", 0.6451, 0.0057, 0.8175], ["O", 0.99, 0.9359, 0.7267], ["O", 0.8262, 0.1743, 0.9572], ["Tm", 0.6578, 0.4884, 0.9301], ["Tm", 0.6647, 0.0098, 0.9293], ["O", 0.7752, 0.0204, 0.7245], ["O", 0.0005, 0.3757, 0.7814], ["O", 0.0819, 0.2172, 0.7402], ["O", 0.5123, 0.5132, 0.9581], ["Tm", 0.3505, 0.015, 0.6917], ["O", 0.641, 0.6511, 0.7242], ["O", 0.8346, 0.9873, 0.9052], ["O", 0.6709, 0.1708, 0.9012], ["O", 0.012, 0.5061, 0.9569], ["Tm", 0.3122, 0.31, 0.8129], ["Tm", 0.3542, 0.8362, 0.8762], ["O", 0.3415, 0.463, 0.7235], ["O", 0.3123, 0.1386, 0.7268], ["O", 0.6714, 0.841, 0.9585], ["O", 0.8551, 0.527, 0.9061], ["Tm", 0.3197, 0.3024, 0.6953], ["Sc", 0.9816, 0.8112, 0.6933], ["O", 0.5213, 0.3386, 0.898], ["O", 0.1561, 0.6612, 0.8974], ["O", 0.3283, 0.0042, 0.8985]]}, "structure_after_r2scan": {"lattice_angstrom": [[9.567, 5.524, 0.0], [-9.567, 5.524, 0.0], [0.0, 0.0, 44.718]], "sites_fractional": [["Ga", 0.9985, 0.4992, 0.6205], ["Ga", 0.1638, 0.8334, 0.6296], ["Ga", 0.9972, 0.9952, 0.6274], ["Ga", 0.1635, 0.3261, 0.6304], ["Ga", 0.3291, 0.6635, 0.6287], ["Ga", 0.3333, 0.1647, 0.6255], ["Ga", 0.4954, 0.4948, 0.6273], ["Ga", 0.6608, 0.8281, 0.6283], ["Ga", 0.4979, 0.9963, 0.6248], ["Ga", 0.6664, 0.3337, 0.6256], ["Ga", 0.8341, 0.6692, 0.624], ["Ga", 0.8248, 0.1594, 0.629], ["N", 0.164, 0.6681, 0.6133], ["N", 0.3293, 0.9952, 0.6126], ["N", 0.1639, 0.1633, 0.6131], ["N", 0.3272, 0.4932, 0.6139], ["N", 0.4958, 0.8281, 0.6122], ["N", 0.5, 0.3328, 0.612], ["N", 0.6618, 0.6628, 0.6129], ["N", 0.8291, 0.9964, 0.6137], ["N", 0.6662, 0.1666, 0.6124], ["N", 0.8335, 0.5006, 0.611], ["N", 0.0025, 0.8339, 0.6119], ["N", 0.9964, 0.3286, 0.6151], ["Ga", 0.1686, 0.6694, 0.5692], ["Ga", 0.3323, 0.999, 0.5693], ["Ga", 0.1661, 0.1663, 0.5698], ["Ga", 0.3323, 0.4988, 0.5703], ["Ga", 0.4998, 0.8323, 0.5694], ["Ga", 0.4999, 0.3337, 0.569], ["Ga", 0.665, 0.6664, 0.5694], ["Ga", 0.8325, 0.999, 0.57], ["Ga", 0.667, 0.1666, 0.5692], ["Ga", 0.8324, 0.5002, 0.5678], ["Ga", 0.0017, 0.8345, 0.569], ["Ga", 0.9999, 0.3306, 0.5696], ["N", 0.0, 0.5, 0.555], ["N", 0.1667, 0.8333, 0.555], ["N", 0.0, 0.0, 0.555], ["N", 0.1667, 0.3333, 0.555], ["N", 0.3333, 0.6667, 0.555], ["N", 0.3333, 0.1667, 0.555], ["N", 0.5, 0.5, 0.555], ["N", 0.6667, 0.8333, 0.555], ["N", 0.5, 0.0, 0.555], ["N", 0.6667, 0.3333, 0.555], ["N", 0.8333, 0.6667, 0.555], ["N", 0.8333, 0.1667, 0.555], ["Ga", 0.0, 0.5, 0.5113], ["Ga", 0.1667, 0.8333, 0.5113], ["Ga", 0.0, 0.0, 0.5113], ["Ga", 0.1667, 0.3333, 0.5113], ["Ga", 0.3333, 0.6667, 0.5113], ["Ga", 0.3333, 0.1667, 0.5113], ["Ga", 0.5, 0.5, 0.5113], ["Ga", 0.6667, 0.8333, 0.5113], ["Ga", 0.5, 0.0, 0.5113], ["Ga", 0.6667, 0.3333, 0.5113], ["Ga", 0.8333, 0.6667, 0.5113], ["Ga", 0.8333, 0.1667, 0.5113], ["N", 0.1667, 0.6667, 0.497], ["N", 0.3333, 1.0, 0.497], ["N", 0.1667, 0.1667, 0.497], ["N", 0.3333, 0.5, 0.497], ["N", 0.5, 0.8333, 0.497], ["N", 0.5, 0.3333, 0.497], ["N", 0.6667, 0.6667, 0.497], ["N", 0.8333, 1.0, 0.497], ["N", 0.6667, 0.1667, 0.497], ["N", 0.8333, 0.5, 0.497], ["N", 0.0, 0.8333, 0.497], ["N", 1.0, 0.3333, 0.497], ["Ga", 0.1667, 0.6667, 0.4532], ["Ga", 0.3333, 1.0, 0.4532], ["Ga", 0.1667, 0.1667, 0.4532], ["Ga", 0.3333, 0.5, 0.4532], ["Ga", 0.5, 0.8333, 0.4532], ["Ga", 0.5, 0.3333, 0.4532], ["Ga", 0.6667, 0.6667, 0.4532], ["Ga", 0.8333, 1.0, 0.4532], ["Ga", 0.6667, 0.1667, 0.4532], ["Ga", 0.8333, 0.5, 0.4532], ["Ga", 0.0, 0.8333, 0.4532], ["Ga", 1.0, 0.3333, 0.4532], ["N", 0.0, 0.5, 0.4389], ["N", 0.1667, 0.8333, 0.4389], ["N", 0.0, 0.0, 0.4389], ["N", 0.1667, 0.3333, 0.4389], ["N", 0.3333, 0.6667, 0.4389], ["N", 0.3333, 0.1667, 0.4389], ["N", 0.5, 0.5, 0.4389], ["N", 0.6667, 0.8333, 0.4389], ["N", 0.5, 0.0, 0.4389], ["N", 0.6667, 0.3333, 0.4389], ["N", 0.8333, 0.6667, 0.4389], ["N", 0.8333, 0.1667, 0.4389], ["Ga", 0.0, 0.5, 0.3951], ["Ga", 0.1667, 0.8333, 0.3951], ["Ga", 0.0, 0.0, 0.3951], ["Ga", 0.1667, 0.3333, 0.3951], ["Ga", 0.3333, 0.6667, 0.3951], ["Ga", 0.3333, 0.1667, 0.3951], ["Ga", 0.5, 0.5, 0.3951], ["Ga", 0.6667, 0.8333, 0.3951], ["Ga", 0.5, 0.0, 0.3951], ["Ga", 0.6667, 0.3333, 0.3951], ["Ga", 0.8333, 0.6667, 0.3951], ["Ga", 0.8333, 0.1667, 0.3951], ["N", 0.1667, 0.6667, 0.3808], ["N", 0.3333, 1.0, 0.3808], ["N", 0.1667, 0.1667, 0.3808], ["N", 0.3333, 0.5, 0.3808], ["N", 0.5, 0.8333, 0.3808], ["N", 0.5, 0.3333, 0.3808], ["N", 0.6667, 0.6667, 0.3808], ["N", 0.8333, 1.0, 0.3808], ["N", 0.6667, 0.1667, 0.3808], ["N", 0.8333, 0.5, 0.3808], ["N", 0.0, 0.8333, 0.3808], ["N", 1.0, 0.3333, 0.3808], ["H", 0.3333, 1.0, 0.358], ["H", 0.1667, 0.1667, 0.358], ["H", 0.3333, 0.5, 0.358], ["H", 0.5, 0.8333, 0.358], ["H", 0.6667, 0.6667, 0.358], ["H", 0.6667, 0.1667, 0.358], ["H", 0.8333, 0.5, 0.358], ["H", 0.0, 0.8333, 0.358], ["H", 1.0, 0.3333, 0.358], ["Ga", 0.0021, 0.5016, 0.9997], ["Ga", 0.1719, 0.8388, 0.0015], ["Ga", 0.9998, 0.0001, 0.0032], ["Ga", 0.1689, 0.3389, 0.0024], ["Ga", 0.3331, 0.6669, 0.9996], ["Ga", 0.3369, 0.1722, 0.0019], ["Ga", 0.5025, 0.5023, 0.9992], ["Ga", 0.6683, 0.8353, 0.0006], ["Ga", 0.5063, 0.0028, 0.0012], ["Ga", 0.6713, 0.335, 0.999], ["Ga", 0.8364, 0.6684, 0.0008], ["Ga", 0.8355, 0.1699, 0.9983], ["N", 0.1681, 0.6689, 0.0143], ["N", 0.3388, 0.0052, 0.0149], ["N", 0.1681, 0.1698, 0.0151], ["N", 0.3373, 0.503, 0.0149], ["N", 0.5004, 0.8326, 0.0143], ["N", 0.5049, 0.3371, 0.0141], ["N", 0.67, 0.6694, 0.0144], ["N", 0.8335, 0.0032, 0.0147], ["N", 0.6707, 0.17, 0.0146], ["N", 0.8372, 0.5026, 0.0143], ["N", 0.0033, 0.8347, 0.0154], ["N", 0.0003, 0.3357, 0.0145], ["Ga", 0.1667, 0.6664, 0.0579], ["Ga", 0.3344, 0.0007, 0.0584], ["Ga", 0.1671, 0.1674, 0.0587], ["Ga", 0.3346, 0.5009, 0.0581], ["Ga", 0.4998, 0.8329, 0.0579], ["Ga", 0.5015, 0.3345, 0.0577], ["Ga", 0.667, 0.6669, 0.0579], ["Ga", 0.8325, 0.0009, 0.0581], ["Ga", 0.6677, 0.1677, 0.0578], ["Ga", 0.8339, 0.5001, 0.0578], ["Ga", 0.0001, 0.8328, 0.0586], ["Ga", 0.9991, 0.3333, 0.058], ["N", 0.0, 0.5, 0.0724], ["N", 0.1667, 0.8333, 0.0724], ["N", 0.0, 0.0, 0.0724], ["N", 0.1667, 0.3333, 0.0724], ["N", 0.3333, 0.6667, 0.0724], ["N", 0.3333, 0.1667, 0.0724], ["N", 0.5, 0.5, 0.0724], ["N", 0.6667, 0.8333, 0.0724], ["N", 0.5, 0.0, 0.0724], ["N", 0.6667, 0.3333, 0.0724], ["N", 0.8333, 0.6667, 0.0724], ["N", 0.8333, 0.1667, 0.0724], ["Ga", 0.0, 0.5, 0.1162], ["Ga", 0.1667, 0.8333, 0.1162], ["Ga", 0.0, 0.0, 0.1162], ["Ga", 0.1667, 0.3333, 0.1162], ["Ga", 0.3333, 0.6667, 0.1162], ["Ga", 0.3333, 0.1667, 0.1162], ["Ga", 0.5, 0.5, 0.1162], ["Ga", 0.6667, 0.8333, 0.1162], ["Ga", 0.5, 0.0, 0.1162], ["Ga", 0.6667, 0.3333, 0.1162], ["Ga", 0.8333, 0.6667, 0.1162], ["Ga", 0.8333, 0.1667, 0.1162], ["N", 0.1667, 0.6667, 0.1305], ["N", 0.3333, 1.0, 0.1305], ["N", 0.1667, 0.1667, 0.1305], ["N", 0.3333, 0.5, 0.1305], ["N", 0.5, 0.8333, 0.1305], ["N", 0.5, 0.3333, 0.1305], ["N", 0.6667, 0.6667, 0.1305], ["N", 0.8333, 1.0, 0.1305], ["N", 0.6667, 0.1667, 0.1305], ["N", 0.8333, 0.5, 0.1305], ["N", 0.0, 0.8333, 0.1305], ["N", 1.0, 0.3333, 0.1305], ["Ga", 0.1667, 0.6667, 0.1742], ["Ga", 0.3333, 1.0, 0.1742], ["Ga", 0.1667, 0.1667, 0.1742], ["Ga", 0.3333, 0.5, 0.1742], ["Ga", 0.5, 0.8333, 0.1742], ["Ga", 0.5, 0.3333, 0.1742], ["Ga", 0.6667, 0.6667, 0.1742], ["Ga", 0.8333, 1.0, 0.1742], ["Ga", 0.6667, 0.1667, 0.1742], ["Ga", 0.8333, 0.5, 0.1742], ["Ga", 0.0, 0.8333, 0.1742], ["Ga", 1.0, 0.3333, 0.1742], ["N", 0.0, 0.5, 0.1886], ["N", 0.1667, 0.8333, 0.1886], ["N", 0.0, 0.0, 0.1886], ["N", 0.1667, 0.3333, 0.1886], ["N", 0.3333, 0.6667, 0.1886], ["N", 0.3333, 0.1667, 0.1886], ["N", 0.5, 0.5, 0.1886], ["N", 0.6667, 0.8333, 0.1886], ["N", 0.5, 0.0, 0.1886], ["N", 0.6667, 0.3333, 0.1886], ["N", 0.8333, 0.6667, 0.1886], ["N", 0.8333, 0.1667, 0.1886], ["Ga", 0.0, 0.5, 0.2323], ["Ga", 0.1667, 0.8333, 0.2323], ["Ga", 0.0, 0.0, 0.2323], ["Ga", 0.1667, 0.3333, 0.2323], ["Ga", 0.3333, 0.6667, 0.2323], ["Ga", 0.3333, 0.1667, 0.2323], ["Ga", 0.5, 0.5, 0.2323], ["Ga", 0.6667, 0.8333, 0.2323], ["Ga", 0.5, 0.0, 0.2323], ["Ga", 0.6667, 0.3333, 0.2323], ["Ga", 0.8333, 0.6667, 0.2323], ["Ga", 0.8333, 0.1667, 0.2323], ["N", 0.1667, 0.6667, 0.2466], ["N", 0.3333, 1.0, 0.2466], ["N", 0.1667, 0.1667, 0.2466], ["N", 0.3333, 0.5, 0.2466], ["N", 0.5, 0.8333, 0.2466], ["N", 0.5, 0.3333, 0.2466], ["N", 0.6667, 0.6667, 0.2466], ["N", 0.8333, 1.0, 0.2466], ["N", 0.6667, 0.1667, 0.2466], ["N", 0.8333, 0.5, 0.2466], ["N", 0.0, 0.8333, 0.2466], ["N", 1.0, 0.3333, 0.2466], ["H", 0.3333, 1.0, 0.2694], ["H", 0.1667, 0.1667, 0.2694], ["H", 0.3333, 0.5, 0.2694], ["H", 0.5, 0.8333, 0.2694], ["H", 0.6667, 0.6667, 0.2694], ["H", 0.6667, 0.1667, 0.2694], ["H", 0.8333, 0.5, 0.2694], ["H", 0.0, 0.8333, 0.2694], ["H", 1.0, 0.3333, 0.2694], ["Tm", 0.6657, 0.5252, 0.7583], ["O", 0.9699, 0.9761, 0.8516], ["O", 0.362, 0.9735, 0.7751], ["Tm", 0.966, 0.1125, 0.6965], ["O", 0.8311, 0.1612, 0.839], ["O", 0.4752, 0.4861, 0.8417], ["O", 0.6292, 0.3622, 0.7261], ["O", 0.3193, 0.5046, 0.9036], ["O", 0.7031, 0.3717, 0.6651], ["O", 0.5097, 0.3511, 0.787], ["Tm", 0.9752, 0.6526, 0.8672], ["Tm", 0.6738, 0.8256, 0.7529], ["O", 0.1937, 0.0979, 0.7944], ["O", 0.1626, 0.8508, 0.85], ["Tm", 0.1712, 0.5031, 0.8648], ["O", 0.4901, 0.4823, 0.6696], ["Sc", 0.1416, 0.9882, 0.8783], ["Sc", 0.6201, 0.9585, 0.6932], ["O", 0.806, 0.1414, 0.6707], ["O", 0.5459, 0.0812, 0.72], ["O", 0.3553, 0.172, 0.666], ["O", 0.307, 0.6471, 0.668], ["Sc", 0.8424, 0.8575, 0.8143], ["O", 0.5131, 0.8366, 0.9035], ["Tm", 0.4534, 0.6382, 0.695], ["Tm", 0.8726, 0.1772, 0.7608], ["O", 0.3382, 0.174, 0.8496], ["O", 0.6767, 0.3328, 0.8439], ["O", 0.9878, 0.8269, 0.9028], ["Tm", 0.2993, 0.0035, 0.8194], ["O", 0.3468, 0.6825, 0.8449], ["O", 0.4962, 0.8103, 0.725], ["Tm", 0.3515, 0.3474, 0.8811], ["O", 0.4782, 0.0109, 0.8435], ["O", 0.6694, 0.8323, 0.8368], ["Tm", 0.1983, 0.4479, 0.7564], ["O", 0.6895, 0.1662, 0.7833], ["O", 0.0227, 0.3501, 0.9017], ["Tm", 0.9613, 0.5262, 0.7514], ["O", 0.8459, 0.6796, 0.6642], ["Sc", 0.1687, 0.4832, 0.9343], ["O", 0.3192, 0.1648, 0.9601], ["Tm", 0.9729, 0.1633, 0.8723], ["O", 0.1738, 0.3179, 0.8496], ["Tm", 0.6606, 0.4936, 0.8245], ["Tm", 0.8504, 0.3461, 0.8178], ["Sc", 0.5421, 0.1943, 0.8737], ["O", 0.999, 0.9983, 0.9618], ["O", 0.8812, 0.6267, 0.7227], ["Tm", 0.0321, 0.6904, 0.9343], ["O", 0.0048, 0.5085, 0.8434], ["O", 0.9012, 0.339, 0.7263], ["Sc", 0.8454, 0.8456, 0.9382], ["O", 0.1896, 0.8557, 0.9603], ["O", 0.8221, 0.9826, 0.7853], ["Tm", 0.6926, 0.5318, 0.6915], ["O", 0.6306, 0.8135, 0.6689], ["O", 0.6938, 0.3527, 0.9586], ["O", 0.6891, 0.6857, 0.7896], ["O", 0.8119, 0.497, 0.7868], ["O", 0.1636, 0.3354, 0.9609], ["Tm", 0.4907, 0.6662, 0.9313], ["Sc", 0.1452, 0.0787, 0.7517], ["Tm", 0.5175, 0.1833, 0.759], ["O", 0.6807, 0.681, 0.9116], ["Tm", 0.84, 0.3356, 0.9271], ["O", 0.9818, 0.9719, 0.6679], ["O", 0.8218, 0.6868, 0.8442], ["O", 0.3208, 0.6439, 0.9588], ["O", 0.1902, 0.6408, 0.752], ["O", 0.5054, 0.0066, 0.6654], ["Sc", 0.356, 0.02, 0.9424], ["O", 0.5085, 0.0036, 0.9601], ["Sc", 0.1518, 0.1674, 0.944], ["O", 0.3311, 0.4923, 0.7922], ["Sc", 0.4718, 0.6541, 0.8184], ["O", 0.1617, 0.1616, 0.9001], ["O", 0.8521, 0.6819, 0.9591], ["Tm", 0.7729, 0.8141, 0.8754], ["O", 0.1642, 0.8501, 0.6717], ["Tm", 0.7247, 0.2585, 0.6994], ["O", 0.1444, 0.2809, 0.6709], ["O", 0.5144, 0.8137, 0.7862], ["Sc", 0.3739, 0.8133, 0.7586], ["Tm", 0.6437, 0.0046, 0.818], ["O", 0.9994, 0.9404, 0.7263], ["O", 0.8286, 0.175, 0.9576], ["Tm", 0.6604, 0.4883, 0.9304], ["Tm", 0.6678, 0.0091, 0.9295], ["O", 0.7766, 0.0197, 0.7247], ["O", 0.9994, 0.376, 0.7816], ["O", 0.0868, 0.2183, 0.7401], ["O", 0.5153, 0.5139, 0.9587], ["Tm", 0.353, 0.018, 0.692], ["O", 0.6398, 0.6516, 0.7244], ["O", 0.838, 0.9879, 0.9058], ["O", 0.6704, 0.1701, 0.9021], ["O", 0.0142, 0.5058, 0.9574], ["Tm", 0.31, 0.3078, 0.8135], ["Tm", 0.3559, 0.8363, 0.8767], ["O", 0.3432, 0.4667, 0.7238], ["O", 0.3186, 0.1434, 0.7273], ["O", 0.6738, 0.8404, 0.9588], ["O", 0.8575, 0.5275, 0.9069], ["Tm", 0.3193, 0.304, 0.696], ["Sc", 0.9844, 0.8116, 0.6933], ["O", 0.5205, 0.3355, 0.8991], ["O", 0.1581, 0.6616, 0.8977], ["O", 0.3292, 0.0035, 0.899]]}, "definitions": "The barrier for holes is the channel's valence edge less the insulator's, and that for electrons is the insulator's conduction edge less the channel's. By our own rule, the glass's valence edge passes over one filled level for every 20 anions, which in oxides usually puts it 0.2 to 0.7 eV under the highest, and with nitrogen can put it further. Its conduction edge passes over up to as many empty levels that are spread over fewer than ten atoms.", "run_times": ["r²SCAN and HSE06 on the channel's crystal in our DFT code (4 atoms): 11 s on 16 vCPUs (Intel Xeon).", "melt, quench and vibrations of the glass with PET-MAD, 6 runs (100 atoms): 1,256 to 1,985 s each on 4 vCPUs (AMD EPYC, Intel Xeon).", "r²SCAN relaxation of the glass in our DFT code, 6 runs (100 atoms): 142 to 377 s each on 16 vCPUs (Intel Xeon).", "levels of the glass in our DFT code, once with HSE06 and twice with dielectric-dependent PBE0, 6 runs (100 atoms): 324 to 745 s each on 16 vCPUs (Intel Xeon).", "melt and quench of the insulator on the channel with PET-MAD, 10 runs (277 atoms): 905 to 1,553 s each on 16 vCPUs (AMD EPYC, Intel Xeon).", "r²SCAN relaxation of the stack in our DFT code, 10 runs (367 atoms): 356 to 975 s each on 16 vCPUs (Intel Xeon)."]}